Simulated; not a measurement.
{"formula": "Na2Cu2TiTe4", "space_group": "C2/m", "property": "orbital make-up of the electronic states", "method": {"name": "r²SCAN+rVV10, with Löwdin's projections of the states", "program": "our DFT code", "known_error": "In our tests on 61 crystals, our DFT code and VASP agreed within 0.05 eV on a centre and 1 point on a share nine times in ten, but another choice of orbitals often changes a share by 10 to 60% of itself, and typically moves a centre by 0.1 eV, or by 0.3 for an early metal's d and 0.7 for a metal's p."}, "notes": ["Our DFT code projects the states on free atoms' orbitals, made orthogonal by Löwdin's method, and our own script averages over energy, so counts and shares are approximate.", "A shell's centre is the mean energy of the middle 80% of its filled states, over all its element's atoms, and its marks are the means around their 10% and 90% points. Its count includes its share of the bonds, so a formally empty shell has one too.", "Energies are from the Fermi level, and states are counted down to −12 eV, or −17 for Ti 3d, Te 5s and Te 5p. A shell may have gaps between its marks, so its centre is a mean and needn't be a level. Weight in a distant band can pull a mark far out, and the centre too.", "Densities of states are of both spins, and are converged to about 5%, except beside narrow peaks and in dips. Those at the Fermi level are averaged over about 0.1 eV, so beside a steep edge they take in its tail.", "The rest of the states lies in shells that aren't named, such as most elements' outer s, or in no orbital, as between the atoms. Most metals' empty p shells aren't projected on, so their neighbours' counts and shares take in part of that weight.", "These states are calculated without spin–orbit coupling, which would split Te 5p."], "caution": "The crystal's structure or ground state is in some doubt; see the notes after the results.", "values": {"filled_shells": {"Cu 3d": {"electrons_per_atom": 9.8, "centre_eV": -2.79, "lower_mark_eV": -4.0, "upper_mark_eV": -1.5}, "Ti 3d": {"electrons_per_atom": 2.7, "centre_eV": -2.49, "lower_mark_eV": -5.7, "upper_mark_eV": -0.6}, "Te 5s": {"electrons_per_atom": 1.8, "centre_eV": -11.6, "lower_mark_eV": -12.3, "upper_mark_eV": -8.9}, "Te 5p": {"electrons_per_atom": 4.8, "centre_eV": -3.16, "lower_mark_eV": -5.1, "upper_mark_eV": -1.0}}, "states_at_the_fermi_level_per_eV_per_atom": 0.14, "mean_states_per_eV_per_atom_in_ranges_from_the_fermi_level": {"−1.5 to 0 eV": 0.51, "−0.3 to 0 eV": 0.19, "0 to 0.3 eV": 0.39, "0 to 1.5 eV": 0.51}, "shares_at_the_fermi_level_percent": {"Te 5p": 49, "Ti 3d": 35, "Cu 3d": 11, "Te 5s": 1, "the rest": 4}, "states_at_the_fermi_level_per_eV_per_atom_of_its_element": {"Cu 3d": 0.068, "Ti 3d": 0.44, "Te 5s": 0.002, "Te 5p": 0.15}}, "structure": {"cell": {"a": 15.122, "b": 4.008, "c": 7.825, "beta": 113.08}, "sites": [["Na", "4i", 0.1324, 0, 0.5718], ["Cu", "4i", 0.3087, 0, 0.0114], ["Ti", "2a", 0, 0, 0], ["Te", "4i", 0.2009, 0, 0.2072], ["Te", "4i", 0.488, 0, 0.2421]], "relaxed_in": "r²SCAN+rVV10", "starting_structure": "a calculated one from the Alexandria database"}, "ground_state": {"method": "r²SCAN+rVV10", "program": "our DFT code", "energy_above_hull_meV_per_atom": 23, "magnetic_order": "antiferromagnetic", "kind_of_order_is_decided_in_this_method": false}, "notes_on_the_results": {"notes": ["Within 1.5 eV of the Fermi level the density of states, per eV and atom and averaged over about 0.1 eV, is highest (0.99) at −1.35 eV. Within 1.5 eV of the Fermi level it is lowest (0.14) at the Fermi level.", "The remaining notes are on the crystal's structure and ground state.", "The magnetic order is undecided, since the lowest states are too close to rank with confidence. DFT often gives a metal weak moments that the real one lacks, so this one's may not be real.", "The ground state's bands, in r²SCAN+rVV10, touch or overlap only slightly, and that functional can close a real gap."]}, "run_times": {"this_property": ["Our DFT code, r²SCAN+rVV10 single point with density of states (18 atoms, 135 k-points, 720-point k-mesh for the density of states, spin-polarised): 4.3 min on 16 vCPUs (Intel Xeon)."]}}